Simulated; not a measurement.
{"formula": "AlSiCN", "space_group": "P3m1", "property": "effective masses", "method": {"name": "r²SCAN without spin–orbit coupling or phonons, as the bare bands' conductivity masses, averaged over each edge's carriers at 300 K", "program": "The DFT code and BoltzTraP2 26.3.1", "known_error": "In our tests against HSE06 with spin–orbit coupling, r²SCAN's mean masses were 8% off for the electrons of 12 semiconductors and 13% off for the holes of nine, which were mostly too light."}, "notes": ["A carrier's mass is the harmonic mean over directions.", "The distance to the next band is the least at one k-point, among the states within 0.1 eV of the edge.", "The remaining notes are on the crystal's structure and ground state.", "The gap in r²SCAN is typically 20 to 30% too narrow, by our tests."], "structure": {"cell": {"a": 3.091, "c": 5.022}, "sites": [["Al", "1a", 0, 0, 0], ["Si", "1b", "1/3", "2/3", 0.4894], ["C", "1a", 0, 0, 0.6011], ["N", "1b", "1/3", "2/3", 0.1293]], "relaxed_in": "r²SCAN", "starting_structure": "a calculated one from the Materials Project"}, "values": {"electron_mass_mₑ": 0.47, "electron_masses_by_direction_mₑ": {"in the ab plane": 0.47, "along c": 0.46}, "electron_density_of_states_mass_mₑ": 1.3, "effective_density_of_conduction_states_at_300_K_per_cm3": 3.7e+19, "conduction_bottom_at": "K", "distance_to_the_next_conduction_band_eV": 0.8, "hole_mass_mₑ": 1.1, "hole_masses_by_direction_mₑ": {"in the ab plane": 0.76, "along c": 5.0}, "hole_density_of_states_mass_mₑ": 2.2, "effective_density_of_valence_states_at_300_K_per_cm3": 8.3e+19, "valence_top_at": "Γ", "distance_to_the_next_valence_band_eV": 0.0}, "ground_state": {"method": "r²SCAN", "program": "dft", "energy_above_hull_meV_per_atom": 38, "magnetic_order": "none"}, "notes_on_the_results": {"notes": ["Two bands meet at the valence top."]}, "run_times": {"this_property": ["r²SCAN single point with band energies, 5 runs (4 atoms, 243 k-points): from 2 s (bands at 147 k-points) to 3 s (bands at 320 k-points) on 4 vCPUs (AMD EPYC), summing to 13 s.", "BoltzTraP2, band interpolation and Boltzmann transport (4 atoms, 4 bands, 635 irreducible k-points): 18 s on 4 vCPUs (AMD EPYC).", "Together these used 2.1 vCPU-minutes."]}}